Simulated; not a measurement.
{"formula": "AcScPuO6", "space_group": "P-31c", "property": "orbital make-up of the electronic states", "method": {"name": "r²SCAN+U (U = 1 eV on Pu), with Löwdin's projections of the states", "program": "dft", "known_error": "We haven't tested it with a U on an f shell, and without a U another choice of orbitals often changes a share by 10 to 60% of itself, and typically moves a centre by 0.1 eV, or by 0.3 for an early metal's d and 0.7 for a metal's p."}, "notes": ["The DFT code projects the states on free atoms' orbitals, made orthogonal by Löwdin's method, and our own script averages over energy, so counts and shares are approximate.", "A shell's centre is the mean energy of the middle 80% of its filled states, over all its element's atoms, and its marks are the means around their 10% and 90% points. Its count includes its share of the bonds, so a formally empty shell has one too.", "What a shell has below the lowest energy that is counted, as in the 2s bands of N, O and F, is left out, so its count can be short.", "Energies are from the valence-band top, and states are counted down to −12 eV. A shell may have gaps between its marks, so its centre is a mean and needn't be a level. Weight in a distant band can pull a mark far out, and the centre too.", "The U lowers the filled states of the shell that it acts on and raises the empty ones, so these figures depend on its size.", "In reality the 5f states of Pu are much changed by spin–orbit coupling and by correlation, which are left out, so their figures are only a rough guide.", "The shares of the highest filled and the lowest empty state are means over any states that are degenerate with them. Those within 0.3 eV can differ, since a flatter band nearby can outweigh that state.", "The rest of the states lies in shells that aren't named, such as most elements' outer s, or in no orbital, as between the atoms. Most metals' empty p shells aren't projected on, so their neighbours' counts and shares take in part of that weight.", "The d shells of Sc, Ac and Pu are wide enough to take in part of the neighbours' states, so their weight in the filled states can be too high.", "The f shell of Ac is empty in the free atom, so its count is mixed in from other states, and its weight in the filled states depends much on the projection.", "The remaining notes are on the crystal's structure and ground state.", "With spin–orbit coupling a gap in r²SCAN+U is usually too narrow, so it needn't be nearer the real one than the gap without.", "r²SCAN+U can choose the wrong magnetic order, or give one to a crystal that really has none."], "caution": "The crystal's structure or ground state is in some doubt; see the notes after the results.", "structure": {"cell": {"a": 5.551, "c": 10.563}, "sites": [["Sc", "2c", "1/3", "2/3", 0.25], ["Ac", "2b", 0, 0, 0], ["Pu", "2d", "2/3", "1/3", 0.25], ["O", "12i", 0.0067, 0.3722, 0.6438]], "relaxed_in": "r²SCAN+U (U = 1 eV on Pu)", "starting_structure": "a calculated one from the Alexandria database"}, "values": {"filled_shells": {"Sc 3d": {"electrons_per_atom": 1.2, "centre_eV": -2.92, "lower_mark_eV": -4.0, "upper_mark_eV": -1.6}, "Ac 6d": {"electrons_per_atom": 0.9, "centre_eV": -3.09, "lower_mark_eV": -4.1, "upper_mark_eV": -1.5}, "Ac 5f": {"electrons_per_atom": 0.4, "centre_eV": -2.37, "lower_mark_eV": -3.7, "upper_mark_eV": -1.2}, "Pu 6d": {"electrons_per_atom": 1.5, "centre_eV": -3.7, "lower_mark_eV": -4.2, "upper_mark_eV": -2.6}, "Pu 5f": {"electrons_per_atom": 4.7, "centre_eV": -2.05, "lower_mark_eV": -3.4, "upper_mark_eV": -0.3}, "O 2p": {"electrons_per_atom": 4.6, "centre_eV": -2.59, "lower_mark_eV": -4.0, "upper_mark_eV": -1.2}}, "shares_within_0.3_eV_of_the_valence_band_top_percent": {"Pu 5f": 58, "O 2p": 36, "Sc 3d": 1, "Ac 6d": 1, "Ac 5f": 1, "the rest": 3}, "shares_within_0.3_eV_of_the_conduction_band_bottom_percent": {"Pu 5f": 78, "O 2p": 17, "Sc 3d": 1, "Ac 6d": 1, "the rest": 2}, "shares_of_the_highest_filled_state_percent": {"Pu 5f": 53, "O 2p": 40, "Ac 5f": 1, "Sc 3d": 1, "the rest": 5}, "shares_of_the_lowest_empty_state_percent": {"Pu 5f": 79, "O 2p": 15, "Ac 6d": 2, "Sc 3d": 2, "the rest": 2}, "other_spins_edge_below_the_valence_band_top_eV": 0.76, "other_spins_edge_above_the_conduction_band_bottom_eV": 0.71, "top_and_bottom_have_opposite_spins": false}, "ground_state": {"method": "r²SCAN+U", "program": "dft", "energy_above_hull_meV_per_atom": 65, "magnetic_order": "ferromagnetic", "kind_of_order_is_decided_in_this_method": false}, "notes_on_the_results": {"notes": ["The remaining notes are on the crystal's structure and ground state.", "The ground state's moments on plutonium are the spins alone, without the orbital moments that spin–orbit coupling brings. The real moments on plutonium, and their order, may be quite different, or they may vanish.", "The magnetic order is undecided, since the lowest states are too close to rank with confidence.", "The gap depends on the order: in r²SCAN+U and on the same k-points, another state, with opposed spins and no net moment, has a gap that is 0.07 eV wider.", "The electrons with a U may settle in several states, and this is the lowest that a search found in this cell."]}, "run_times": {"this_property": ["r²SCAN+U single point with density of states (18 atoms, 75 k-points, 864-point k-mesh for the density of states, spin-polarised): 73 s on 16 vCPUs (Intel Xeon)."]}}